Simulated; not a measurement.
{"formula": "V2Fe3Ge2", "space_group": "R3m", "property": "lattice thermal conductivity", "of": {"temperature_K": 600}, "method": {"name": "the phonons' Boltzmann equation with three-phonon, four-phonon and isotope scattering, and wave-like tunnelling between branches, on forces from r²SCAN", "program": "The DFT code, phono3py 4.13 and FourPhonon 1.3, with our own scripts for the force constants", "known_error": "In our test of r²SCAN near 300 K on 44 crystals that are bonded in three dimensions, it lay typically 13% above single crystals' measured values and 50% above polycrystals', and one in ten was off by a factor of 2."}, "notes": ["The crystal is taken as perfectly ordered, and any mixing of its elements on one kind of site, as in a solid solution, would usually lower the conductivity, and greatly if their masses differ widely.", "The conductivity is a mean over directions, for the perfect lattice as it is at 0 K, whether or not that survives to this temperature.", "The force constants were fitted to the forces in 178 randomly displaced supercells, with Born charges found by perturbation theory with r²SCAN.", "The strongest bonds set the cubic forces' share, which says little of a loosely held atom.", "The carriers' medians are weighted by the heat that each mode carries, and that of the free path needn't be the product of the other two. These medians follow whichever modes still carry the heat, so more scattering can raise them.", "Branches are counted from the lowest at each wavevector.", "The phonons' mesh has 1,521 wavevectors, and a listed mode's share of the heat is that of all its equivalent wavevectors together. The modes nearest Γ also stand for the longer waves that the mesh misses, so their shares, and those of the lowest frequencies, depend on the mesh.", "Tunnelling between branches is in the conductivity, and is left out of the shares of the heat and of the medians.", "An element's sites are numbered in the order in which the structure lists them.", "Wavevectors q are in the reciprocal axes of the conventional cell.", "The remaining notes are on the crystal's structure and ground state.", "r²SCAN puts the magnetic metals Cr, Fe and Co too low in energy beside many of their compounds, so one that has been made can seem unstable, most of all where that element is among its competing phases.", "In an intermetallic compound, boride, carbide or silicide of a transition metal, the gap in r²SCAN can be too wide as well as too narrow."], "structure": {"cell": {"a": 3.95, "c": 19.142}, "sites": [["V", "3a", 0, 0, 0], ["V", "3a", 0, 0, 0.4904], ["Fe", "3a", 0, 0, 0.1226], ["Fe", "3a", 0, 0, 0.6177], ["Fe", "3a", 0, 0, 0.8707], ["Ge", "3a", 0, 0, 0.2522], ["Ge", "3a", 0, 0, 0.7414]], "relaxed_in": "r²SCAN", "starting_structure": "a calculated one from the Open Quantum Materials Database"}, "values": {"conductivity_W_per_m_K": 9.0, "conductivity_by_axis_W_per_m_K": {"a": 9.3, "b": 9.3, "c": 8.2}, "isotopically_pure_conductivity_W_per_m_K": 9.2, "conductivity_in_100_nm_grains_W_per_m_K": 6.7, "conductivity_by_axis_within_one_100_nm_grain_W_per_m_K": {"a": 7.0, "b": 7.0, "c": 6.2}, "frequency_below_which_heat_is_carried_in_100_nm_grains_cm-1": {"50%": 125, "90%": 267}, "percent_of_heat_by_the_lowest_three_branches_in_100_nm_grains": 62, "lattice_thermal_diffusivity_mm2_per_s": 2.8, "isochoric_heat_capacity_MJ_per_m3_K": 3.26, "heat_carriers": {"median_free_path_nm": 20, "median_speed_km_per_s": 3.5, "median_lifetime_ps": 5.2, "percent_of_heat_capacity_that_carries_half_the_heat": 1.7}, "frequency_below_which_heat_is_carried_cm-1": {"50%": 105, "90%": 253}, "percent_of_heat_by_frequency_cm-1": {"0 to 50": 14, "50 to 100": 33, "100 to 150": 25, "150 to 200": 11, "200 to 250": 7, "250 to 300": 7, "over 300": 4}, "percent_of_heat_by_branch": {"1": 20, "2": 24, "3": 26, "4": 4, "5": 5, "6": 4, "7 to 21": 17}, "modes_that_carry_the_most_heat": [{"branch": 3, "at": "q = (1/13, 0, 0)", "equivalent_wavevectors": 6, "frequency_cm-1": 53, "speed_km_per_s": 7.0, "lifetime_ps": 22, "percent_of_heat": 4.6}, {"branch": 2, "at": "q = (1/13, 0, 0)", "equivalent_wavevectors": 6, "frequency_cm-1": 30, "speed_km_per_s": 3.9, "lifetime_ps": 40, "percent_of_heat": 2.6}, {"branch": 3, "at": "q = (0, 1/13, 1/3)", "equivalent_wavevectors": 6, "frequency_cm-1": 65, "speed_km_per_s": 6.7, "lifetime_ps": 15, "percent_of_heat": 2.2}, {"branch": 3, "at": "q = (1/13, 0, 1/3)", "equivalent_wavevectors": 6, "frequency_cm-1": 65, "speed_km_per_s": 6.8, "lifetime_ps": 14, "percent_of_heat": 2.1}, {"branch": 3, "at": "q = (0, 0, 1/3)", "equivalent_wavevectors": 2, "frequency_cm-1": 41, "speed_km_per_s": 7.0, "lifetime_ps": 34, "percent_of_heat": 1.9}, {"branch": 3, "at": "q = (1/13, 1/13, 1/3)", "equivalent_wavevectors": 12, "frequency_cm-1": 97, "speed_km_per_s": 6.4, "lifetime_ps": 7.4, "percent_of_heat": 1.7}, {"branch": 1, "at": "q = (1/13, 0, 0)", "equivalent_wavevectors": 6, "frequency_cm-1": 28, "speed_km_per_s": 3.8, "lifetime_ps": 27, "percent_of_heat": 1.6}, {"branch": 2, "at": "q = (1/13, 0, 1/3)", "equivalent_wavevectors": 6, "frequency_cm-1": 38, "speed_km_per_s": 4.0, "lifetime_ps": 28, "percent_of_heat": 1.5}], "heat_capacity_weighted_anharmonic_linewidth_percent_of_frequency": 0.81, "cubic_forces_at_classical_thermal_displacements_percent_of_harmonic": 17, "four_phonon_percent_of_heat_carrying_phonons_scattering": 6, "tunnelling_percent_of_conductivity": 3}, "ground_state": {"method": "r²SCAN", "program": "dft", "energy_above_hull_meV_per_atom": 86, "magnetic_order": "none"}, "notes_on_the_results": {"notes": ["The conductivity would be 8% higher without four-phonon scattering, and 1% lower in the relaxation-time approximation.", "Our own correction for the longest sound waves, which phono3py's mesh samples poorly, gives 9% of the conductivity.", "The grains' walls are taken to scatter every phonon. The conductivity in grains includes 0.28 W/(m K) of tunnelling, which was calculated again with the walls' scattering added to the modes' widths. The values by axis within one grain include tunnelling.", "Tunnelling isn't calculated again for the mean values without four-phonon scattering and with one isotope of each element, but is held at 0.28 W/(m K).", "By the fitted force constants, the lowest optical mode at Γ is 163 cm⁻¹, moving the atoms mostly perpendicular to c, with 62% of its kinetic energy on Ge (34% on Ge2 and 28% on Ge1) and 31% on Fe (20% on Fe2); and the lowest mode of the waves that double the cell, at q = (0, 0, 3/2), is 87 cm⁻¹, moving the atoms mostly perpendicular to c, with 52% of its kinetic energy on Fe (22% on Fe3 and 18% on Fe2), 32% on Ge (26% on Ge1) and 16% on V (15% on V2). A mode can be low because its atoms are heavy, so these shares needn't show which atom is held most loosely.", "A separate calculation of its harmonic spectrum, by frozen waves, found no imaginary mode at its own wavevectors."]}, "run_times": {"this_property": ["Drawing of randomly displaced supercells: 1 s on 4 vCPUs (AMD EPYC).", "r²SCAN single point, 182 runs: from 10 s (21 atoms, 4×4×4 k-mesh) to 43 s (35 atoms, 90 k-points) on 16 vCPUs, summing to 64 min.", "r²SCAN DFPT permittivity and Born charges with their ground state (7 atoms, 256 k-points, further k-points of its own for the field's response): 18 s on 16 vCPUs (AMD EPYC).", "phono3py and FourPhonon, phonon Boltzmann transport with three-phonon scattering and randomly sampled four-phonon processes, after a fit of force constants to given forces (7 atoms, 1,521 three-phonon q-points): 3.8 min on 16 vCPUs (AMD EPYC).", "Together these used 18 vCPU-hours."]}}